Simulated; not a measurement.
{"formula": "Cs3Sr2NpSe6", "space_group": "C2/m", "property": "band gap", "method": {"name": "HSE06, without phonons or spin–orbit coupling", "program": "dft", "known_error": "We have no test on such magnets, and in our tests on four magnetic dioxides of actinides HSE06 missed the measured gap by 0.3 eV on average."}, "notes": ["Whether the gap is direct is judged in the zone of the magnetic cell, which is twice as large as the crystal's primitive cell and folds its bands.", "Spin–orbit coupling, which is left out, splits a partly filled f shell, and may change this gap markedly.", "The remaining notes are on the crystal's structure and ground state.", "A partly filled 5f shell has several states in r²SCAN, and a calculation can end in one that is up to 0.1 eV per atom above the lowest, with another gap and another ranking of the magnetic orders.", "The ground state's moments on neptunium are the spins alone, without the orbital moments that spin–orbit coupling brings. The real moments on neptunium, and their order, may be quite different, or they may vanish.", "r²SCAN puts the filled 5f levels of neptunium too high and the empty ones too low, so the real gap may be much wider than r²SCAN's.", "r²SCAN+rVV10 can choose the wrong magnetic order, or give one to a crystal that really has none."], "caution": "The crystal's structure or ground state is in some doubt; see the notes after the results.", "structure": {"cell": {"a": 7.628, "b": 13.169, "c": 8.674, "beta": 106.89}, "sites": [["Cs", "2a", 0, 0, 0], ["Cs", "4g", 0, 0.3231, 0], ["Sr", "4h", 0, 0.1655, 0.5], ["Np", "2d", 0, 0.5, 0.5], ["Se", "4i", 0.2663, 0, 0.6964], ["Se", "8j", 0.2137, 0.3496, 0.6907]], "relaxed_in": "r²SCAN+rVV10", "starting_structure": "a calculated one from the Alexandria database"}, "values": {"band_gap_eV": 1.48, "gap_type": "indirect, but nearly direct", "least_direct_gap_eV": 1.49, "band_gap_with_spin_orbit_eV": null}, "ground_state": {"method": "r²SCAN+rVV10", "program": "dft", "energy_above_hull_meV_per_atom": 37, "band_gap_eV": 0.7, "band_gap_with_spin_orbit_eV": 0.59, "magnetic_order": "antiferromagnetic"}, "notes_on_the_results": {"notes": ["HSE06 was started in more than one way, since it can stay in whichever state of an open shell it begins with.", "The run that is given began from a filling of the orbitals that a search in PBEsol+U had found, with a U on the d or f orbitals in its semilocal first stage alone.", "It ends 0.9 meV per atom below the state that HSE06 reaches from r²SCAN+rVV10's moments alone, on the same structure.", "Its orbitals have less symmetry than the structure, which wasn't relaxed in that state.", "A distortion would probably widen the gap, and an edge may lie at only some of the k-points that the structure makes equivalent.", "Another state of the electrons lies only 0.9 meV per atom above this one in HSE06, and has a gap of about 1.3 eV, so the result hangs on a very small difference in energy.", "HSE06 with spin–orbit coupling isn't set up here for magnets. The change that the coupling makes in r²SCAN+rVV10 would leave a gap of 1.37 eV, but what it does to this partly filled shell there needn't hold in HSE06.", "The remaining notes are on the crystal's structure and ground state.", "The ground state's band edges weren't searched for again with spin–orbit coupling, so its gap with that may be too wide."]}, "run_times": {"this_property": ["HSE06 single point with band energies, 3 runs (24 atoms, 8 k-points, spin-polarised): from 12 min to 30 min (both of those: bands at 3 k-points) on 32 vCPUs, summing to 71 min.", "PBEsol+U single point, 2 runs (24 atoms, 4 k-points, spin-polarised): 33 to 55 s each on 4 vCPUs (Intel Xeon).", "PBEsol+U search for the lowest filling of the orbitals (24 atoms, 4 k-points, spin-polarised, light settings): 6.8 min on 4 vCPUs (Intel Xeon).", "Together these used 38 vCPU-hours."]}}